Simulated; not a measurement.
{"formula": "Nb3Mo", "space_group": "Fm-3m", "property": "orbital make-up of the electronic states", "method": {"name": "r²SCAN, with Löwdin's projections of the states", "program": "our DFT code", "known_error": "In our tests on 61 crystals, our DFT code and VASP agreed within 0.05 eV on a centre and 1 point on a share nine times in ten, but another choice of orbitals often changes a share by 10 to 60% of itself, and typically moves a centre by 0.1 eV, or by 0.3 for an early metal's d and 0.7 for a metal's p."}, "notes": ["Our DFT code projects the states on free atoms' orbitals, made orthogonal by Löwdin's method, and our own script averages over energy, so counts and shares are approximate.", "A shell's centre is the mean energy of the middle 80% of its filled states, over all its element's atoms, and its marks are the means around their 10% and 90% points. Its count includes its share of the bonds, so a formally empty shell has one too.", "Energies are from the Fermi level, and states are counted down to −17 eV. A shell may have gaps between its marks, so its centre is a mean and needn't be a level. Weight in a distant band can pull a mark far out, and the centre too.", "Densities of states are of both spins, and are converged to about 5%, except beside narrow peaks and in dips. Those at the Fermi level are averaged over about 0.1 eV, so beside a steep edge they take in its tail.", "The rest of the states lies in shells that aren't named, such as most elements' outer s, or in no orbital, as between the atoms. Most metals' empty p shells aren't projected on, so their neighbours' counts and shares take in part of that weight."], "values": {"filled_shells": {"Nb 4d": {"electrons_per_atom": 4.2, "centre_eV": -1.79, "lower_mark_eV": -3.5, "upper_mark_eV": -0.3}, "Mo 4d": {"electrons_per_atom": 5.2, "centre_eV": -1.88, "lower_mark_eV": -3.4, "upper_mark_eV": -0.4}}, "states_at_the_fermi_level_per_eV_per_atom": 1.08, "mean_states_per_eV_per_atom_in_ranges_from_the_fermi_level": {"−1.5 to 0 eV": 1.3, "−0.3 to 0 eV": 1.37, "0 to 0.3 eV": 0.83, "0 to 1.5 eV": 0.55}, "shares_at_the_fermi_level_percent": {"Nb 4d": 67, "Mo 4d": 18, "the rest": 15}, "states_at_the_fermi_level_per_eV_per_atom_of_its_element": {"Nb 4d": 0.97, "Mo 4d": 0.78}}, "structure": {"cell": {"a": 6.514}, "sites": [["Nb", "4a", 0, 0, 0], ["Nb", "8c", 0.25, 0.25, 0.25], ["Mo", "4b", 0.5, 0.5, 0.5]], "relaxed_in": "r²SCAN", "starting_structure": "a calculated one from the Open Quantum Materials Database"}, "ground_state": {"method": "r²SCAN", "program": "our DFT code", "energy_above_hull_meV_per_atom": 21, "magnetic_order": "none"}, "notes_on_the_results": {"notes": ["Within 1.5 eV of the Fermi level the density of states, per eV and atom and averaged over about 0.1 eV, is highest (1.76) at −0.50 eV. It stays above half of that from −2.08 to +0.13 eV, which reaches beyond those 1.5 eV. Within 1.5 eV of the Fermi level it is lowest (0.38) at +1.00 eV."]}, "run_times": {"this_property": ["Our DFT code, r²SCAN single point with density of states (4 atoms, 10×10×10 k-mesh, 18×18×18 k-mesh for the density of states): 13 s on 4 vCPUs (AMD EPYC)."]}}